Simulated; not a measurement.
{"formula": "La(BH4)3", "space_group": "Fm-3c", "property": "band gap", "method": {"name": "HSE06, without phonons or spin–orbit coupling, but for the values that name the coupling", "program": "dft"}, "values": {"band_gap_eV": 6.08, "gap_type": "direct", "valence_top_at": "Γ", "conduction_bottom_at": "Γ", "least_direct_gap_eV": 6.08, "band_gap_with_spin_orbit_eV": 6.02}, "structure": {"cell": {"a": 11.667}, "sites": [["La", "8b", 0, 0, 0], ["B", "24c", 0.25, 0, 0], ["H", "96i", 0, 0.0873, 0.1917]], "relaxed_in": "r²SCAN", "starting_structure": "a calculated one from the Open Quantum Materials Database"}, "ground_state": {"method": "r²SCAN", "program": "dft", "energy_above_hull_meV_per_atom": 0, "band_gap_eV": 5.31, "magnetic_order": "none"}, "notes_on_the_results": {"notes": ["The gap with spin–orbit coupling is HSE06's, less the 0.06 eV that the coupling takes from the gap in r²SCAN on this structure.", "The remaining notes are on the crystal's structure and ground state.", "The crystal's relaxation began in space group R-3c with 32 atoms in the primitive cell, and ended within 0.03 Å of the higher symmetry of space group Fm-3c."], "on_the_method": {"known_error": "In our tests on 19 crystals other than halides to which it gave over 6 eV, HSE06 missed the measured gap, mostly an edge of absorption, by 0.65 eV on average, and was usually too narrow."}}, "run_times": {"this_property": ["HSE06 single point with band energies (32 atoms, 16 k-points, bands at 3 k-points): 22 s on 16 vCPUs (Intel Xeon).", "r²SCAN+SOC single point with band energies (32 atoms, 3×3×3 k-mesh, with a search for the band edges over many further k-points): 12 s on 16 vCPUs (Intel Xeon).", "Together these used 9.1 vCPU-minutes.", "Of these, the runs added for a study of the band edges with spin–orbit coupling (methods run: r²SCAN+SOC) used 3.2 vCPU-minutes.", "A calculation may also rest on runs that weren't added for it."]}}